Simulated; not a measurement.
{"property": "binding of a point defect to a dislocation", "host": "AlAs", "host_structure": "zinc-blende", "dislocation": "90° Shockley partial", "burgers_vector": "1/6⟨112⟩, 2.32 Å long", "line": "⟨110⟩", "glide_plane": "{111}", "core": "Al core", "form": "glide set, with the double-period reconstruction", "defect": "P in place of Al", "series": ["Substitutes for Al, and its vacancy, at the 90° Shockley partial (Al core; double period) in AlAs, by defect", "P in place of Al at the dislocations of AlAs, by dislocation"], "definition": "The defect's energy in the perfect crystal less that at its best place found at the core, each over the same cell without it, so that a positive value means attraction. The defect is defined by the atoms added and removed, and may take any shape. The main value has the Fermi level at the middle of each method's own gap, and on each side the charge that HSE06 makes stable there, among those found. The cores' own bands keep their filling. The guest has left its site and is bonded to Al, as when it changes places with a neighbour, both at the core and in the perfect crystal. No start had the guest and that neighbour far apart, which may be lower still.", "cell": "A periodic cell of 576 atoms, 16.1 Å long along the line, has two straight dislocations of opposite sign, joined by a ribbon of intrinsic stacking fault. Each lies 20 Å from the nearest other, and the cell was strained to cancel its mean stress, except along the line. The two cores are chemically unlike, and can carry opposite charges, which shifts each one's electrostatic potential. One dislocation takes the defect.", "method": "Plane-wave PAW DFT in our DFT code, at 0 K, with no vibrations or spin–orbit coupling. Every run has a cutoff of 330 eV (the middle of its fade, and below the program's default for many elements), with our DFT code's larger frozen core for As, and Gaussian smearing of 0.01 eV. r²SCAN relaxed the structures, at its own lattice. The values in HSE06 and a dielectric-dependent r²SCAN hybrid (12.1% exact exchange, which is 1/ε∞ in r²SCAN) are single points on those. Each supercell's energy follows our DFT code's search for lower electronic states, magnetic ones included. The reference is a perfect supercell of 576 atoms with the same length along the line. Forces are under 0.02 eV/Å, at the k-point (¼, ¼, ¼). Charged cells have Kumagai and Oba's correction, with r²SCAN's static permittivity (a mean of 10.3), and the two cells are aligned by the potential at the atoms farthest from the cores. A charge counts only where our own test finds its carriers bound to the defect, and not spread through the cell or along a core. A carrier that only a hybrid's own relaxation would trap is missed.", "search": "At the core the learned potential PET-MAD made 64 relaxations, from unlike sites and from random leaps. At each charge of the main search another learned potential relaxed 44 starts. DFT relaxed 41 structures: the lowest of those and some sites picked for their strain or bonding, and at other charges its own lowest and some with a bond opened, and some in which the guest had changed places with a neighbour, on selected bonds only. The perfect crystal was searched likewise, with 18 in DFT, some from such a change of places.", "known_errors": "This kind of calculation missed its small check against measurements. In Si, r²SCAN binds neutral O 44% and neutral B 90% more strongly than measured, and neutral Au 53% more weakly, though measurements average over sites. A weaker check of sites, mostly against images of nitride alloys, passed with 9 of 10: in eight cases in GaN, AlN and diamond (four from one experiment) r²SCAN puts the solute on the observed side of the core, as its size alone would, and in GaN it picks the dislocation that gathers more Al, but not the one that gathers more Mg. Binding energies in other hosts, and the charge levels, are unchecked. In 15 repeats, a cell with 1.8 times the atoms changed r²SCAN's binding by 0.025 eV (3%) on average, and by up to 0.08 eV (20%) for a charged dopant in GaAs. In 5, a longer line changed it by 0.016 eV (1%) on average. In 29 random cases, two searches from different seeds, one twice as wide and neither with exchanges of atoms, gave main values within 0.05 eV in 25. For a vacancy and an interstitial in SiC they differed by 0.6 and 0.7 eV (19 and 66%). In 6 cases the energy at some charge differed by over 0.1 eV, so the other charges and the levels are less sure. On 67 bindings in 14 semiconductors, r²SCAN in VASP differed by 0.024 eV (2%) on average, and at most by 0.18 eV (43%), for Cu in InP. That leaves out five in which VASP ended in another spin state, and those in which it gave no value. In 58 tests of r²SCAN, PBEsol and RPBE on small cells, these settings gave forces within 0.5% of those at 600 eV with the default cores.", "doubts": ["A charged defect's binding here includes the electrostatic potential of a charged line, which depends on the distance to the other core, and in a real crystal on its screening."], "charge": {"at_the_core": 2, "in_the_perfect_crystal": 1}, "binding_energy_eV": {"r²SCAN": 2.07, "HSE06": 2.16, "dielectric-dependent r²SCAN hybrid": 2.19}, "agreement": "All find attraction. They span 0.12 eV, or 6% of their mean size.", "by_charge": {"+3": {"r²SCAN at the core": "1 As + 3 Al at 2.38–2.43 Å, 1.0 μB, but not stable while the clean core is neutral, so the core itself may hold these carriers", "r²SCAN in the perfect crystal": "not calculated"}, "+2": {"r²SCAN at the core": "1 As + 3 Al at 2.38–2.43 Å, 0.0 μB", "r²SCAN in the perfect crystal": "1 As + 3 Al at 2.39–2.46 Å, 0.0 μB", "binding_eV": {"r²SCAN": 2.64, "HSE06": 2.57}}, "+1": {"r²SCAN at the core": "1 As + 3 Al at 2.36–2.42 Å, 1.0 μB", "r²SCAN in the perfect crystal": "3 Al + 1 As at 2.41–2.49 Å, 1.0 μB", "binding_eV": {"r²SCAN": 2.06, "HSE06": 2.04}}, "0": {"r²SCAN at the core": "1 As + 3 Al at 2.36–2.43 Å, 0.0 μB", "r²SCAN in the perfect crystal": "3 Al + 1 As at 2.36–2.58 Å, 0.0 μB", "binding_eV": {"r²SCAN": 1.58, "HSE06": 1.59}}, "−1": {"r²SCAN at the core": "not calculated", "r²SCAN in the perfect crystal": "3 As at 2.43–2.44 Å, 1.0 μB, and metastable, as freeing carriers to a band gains 0.55 eV"}, "−2": {"r²SCAN at the core": "changes the other dislocation's bonds, probably by passing carriers to it", "r²SCAN in the perfect crystal": "3 As at 2.48–2.51 Å, 0.0 μB, and metastable, as freeing carriers to a band gains 0.85 eV"}}, "charge_levels": {"about": "Transitions between the charges that count, in eV above the perfect crystal's valence edge, so with no shallow, hydrogen-like ones. HSE06 has only the charges that r²SCAN makes stable, or nearly so, in or near its gap, at the core or in the crystal. The core's are given only within the window in which the clean core stays neutral, as judged by the clean array's bands and by opening a bond to trap two carriers. Here it's narrowed by a deeper trap, which separate runs found by relaxing a guest's charged form without the guest.", "r²SCAN": {"crystal's_gap": 1.81, "in_the_perfect_crystal": {"+2/+1": 0.33, "+1/0": 0.8}, "window": [0.81, 1.29], "at_the_core": {"+2/+1": 0.91}, "binding_eV_with_the_Fermi_level_at_the_window's_ends": [2.15, 1.58]}, "HSE06": {"crystal's_gap": 2.09, "in_the_perfect_crystal": {"+2/+1": 0.63, "+1/0": 1.05}, "window": [0.97, 1.68], "at_the_core": {"+2/+1": 1.16, "+1/0": 1.51}, "binding_eV_with_the_Fermi_level_at_the_window's_ends": [2.23, 1.59]}}, "structures_in_r²SCAN": {"about": "Of the main states. Atoms are given in Å from the guest, with z along the line, and at the core y normal to {111}. The crystal's nearest neighbours are 2.46 Å apart. A Löwdin charge depends on its basis, and suits only a comparison of the two places.", "clean_core": {"period_ang": 8.03, "in_8.03_ang_of_line": {"rings_of_3_4_5_or_7_atoms": {"5": 4, "7": 8}, "atoms_without_their_four_usual_neighbours": {"Al bonded to 1 Al and 3 As": 4}}, "shortest_and_longest_bonds_ang": {"Al–As": [2.4, 2.6], "Al–Al": [2.57, 2.58]}, "least_and_greatest_bond_angle_deg": [92, 136]}, "at_the_core": {"ang_from_the_core's_middle": 3.0, "side": "the extra half-plane's (compressed)", "clean_site's_Voronoi_volume_percent_over_the_crystal's": 1.8, "clean_site's_neighbours": {"Al": 1, "As": 3}, "electron's_potential_energy_at_the_clean_site_over_the_far_atoms'_eV": 1.01, "nearest_atoms": "1 As + 3 Al at 2.38–2.43 Å", "ang_off_its_site": 2.48, "host_atoms_that_moved_over_0.3_bonds": 1, "Lowdin_charge_e": -0.18, "moment_added_to_the_cell_muB": 0.0, "charge_correction_eV": 0.27, "shape": "The guest has left its site and is bonded to Al, as when it changes places with a neighbour. The clean site is the one that it has left.", "atoms": ["P 0.00 0.00 0.00", "As -0.62 -2.25 -0.45", "Al -1.05 0.86 -1.97", "Al 2.31 0.72 0.09", "Al -1.06 0.79 2.04", "As -3.35 0.09 -1.88", "As 3.36 -0.08 -1.94", "As -0.78 -3.35 1.82", "As 2.31 3.18 0.11", "As -3.33 -0.05 2.11", "As -1.08 3.28 -1.93", "As -1.08 3.23 2.07", "As 0.02 0.01 -3.99", "As 0.79 -3.31 -2.18", "As 0.03 -0.02 4.04", "As 3.45 0.04 2.12", "Al -3.03 -2.29 -1.63", "Al 0.73 -2.33 3.51"]}, "in_the_perfect_crystal": {"nearest_atoms": "3 Al + 1 As at 2.41–2.49 Å", "ang_off_its_site": 2.55, "host_atoms_that_moved_over_0.3_bonds": 1, "Lowdin_charge_e": -0.22, "moment_added_to_the_cell_muB": 1.0, "guest's_Hirshfeld_moment_muB": 0.16, "charge_correction_eV": 0.07, "shape": "The guest has left its site and is bonded to Al, as when it changes places with a neighbour.", "atoms": ["P 0.00 0.00 0.00", "Al -1.15 0.73 -1.99", "Al -1.15 0.73 1.99", "Al 2.30 0.73 0.00", "As 0.00 -2.49 0.00", "As -1.15 3.18 -2.00", "As -1.15 3.18 2.00", "As 2.31 3.18 0.00", "As -3.47 -0.08 -2.00", "As -3.47 -0.08 2.00", "As 3.47 -0.08 -2.00", "As 3.47 -0.08 2.00", "As 0.00 -0.08 -4.01", "As 0.00 -0.08 4.01", "As -2.38 -3.40 0.00", "As 1.20 -3.40 -2.07", "As 1.20 -3.40 2.07"]}}, "run_times": ["r²SCAN relaxation of the host alone in the dipole's cell, with a search for lower electronic states, in our DFT code (576 atoms): 30 s on one H100.", "a search of a defect's sites and shapes, with the learned potential PET-MAD, 2 runs (576 atoms): 139 to 233 s each on 16 vCPUs (Intel Xeon).", "r²SCAN relaxation of the defect in the dipole's cell, with a search for lower electronic states, in our DFT code, 41 runs (576 atoms): 28 to 94 s each on one H100.", "relaxations with a learned potential, and not DFT, 10 runs (576 atoms): 4 to 11 s each on one shared H100.", "r²SCAN relaxation of the host after the guest has left, in the dipole's cell, with a search for lower electronic states, in our DFT code, 4 runs (576 atoms): 32 to 37 s each on one H100.", "HSE06 single point of the defect in the dipole's cell, with a search for lower electronic states, in our DFT code, 4 runs (576 atoms): 49 to 56 s each on one H100.", "HSE06 single point of the host alone in the dipole's cell, with a search for lower electronic states, in our DFT code (576 atoms): 49 s on one H100.", "r²SCAN relaxation of carriers that the clean core traps, in the dipole's cell, with a search for lower electronic states, in our DFT code, 2 runs (576 atoms): 29 to 52 s each on one H100.", "HSE06 single point of carriers that the clean core traps, in the dipole's cell, with a search for lower electronic states, in our DFT code (576 atoms): 49 s on one H100.", "dielectric-dependent r²SCAN hybrid single point of the defect in the dipole's cell, with a search for lower electronic states, in our DFT code (576 atoms): 67 s on one H100.", "dielectric-dependent r²SCAN hybrid single point of the host alone in the dipole's cell, with a search for lower electronic states, in our DFT code (576 atoms): 77 s on one H100.", "r²SCAN relaxation of the host alone in the perfect supercell, with a search for lower electronic states, in our DFT code (576 atoms): 24 s on one H100.", "r²SCAN relaxation of the defect in the perfect supercell, with a search for lower electronic states, in our DFT code, 18 runs (576 atoms): 27 to 111 s each on one H100.", "HSE06 single point of the defect in the perfect supercell, with a search for lower electronic states, in our DFT code, 3 runs (576 atoms): 47 to 52 s each on one H100.", "HSE06 single point of the host alone in the perfect supercell, with a search for lower electronic states, in our DFT code (576 atoms): 50 s on one H100.", "dielectric-dependent r²SCAN hybrid single point of the defect in the perfect supercell, with a search for lower electronic states, in our DFT code (576 atoms): 72 s on one H100.", "dielectric-dependent r²SCAN hybrid single point of the host alone in the perfect supercell, with a search for lower electronic states, in our DFT code (576 atoms): 72 s on one H100."]}